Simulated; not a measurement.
{"kind": "the pinning of a ferroelectric domain wall by a point defect", "material": "PbTiO₃", "phase": "the tetragonal perovskite (P4mm), whose non-polar parent is cubic", "condition": "on its own relaxed lattice", "wall": "head-to-tail 90° wall on (101)", "defect": "Bi in place of Pb, with a charge of +1", "site": "at (0, 0, 0) of the non-polar parent's cell", "method": "Plane-wave PAW DFT at 0 K, with no applied field and no zero-point energy, in our DFT code, whose builds are named with the runs below. The main method is r²SCAN+rVV10, on whose forces the structures were relaxed. The periodic cell has 260 sites and two walls, and is 37 Å long. Its vectors are held at the clean cell's for each place. The defect repeats every 9.6 Å along the wall, one to 89 Å², and every energy is for that area. A uniform background balances its charge, with no correction. Its images make a charged sheet, whose field can attract a wall that is more polarisable than a domain. One wall was put at 7 places, 1.4 Å apart. At each, the defect began on its own site, wherever the switching had carried that, and its diffusion wasn't searched. Deep in a domain the defect lies 10.0 Å or more from either wall. Each time DFT relaxed it, the learned potential PET-MAD then relaxed 11 shaken copies, and DFT tried the lowest other forms that it found, and those from the wall's other places, if any. These walls slide easily, so each was held in place by one weighted sum of the polar shifts about it, with steps that PET-MAD proposed, and the barriers are read from those seven energies, which makes them lower bounds. At the lowest place the wall was then let go. The values in r²SCAN, PBEsol, LDA and HSE06 are single points on the main method's structures, which tend to agree better than separate relaxations would. In one test such points' barriers in the LDA and HSE06 changed by 15 mJ/m² with the cell's length, which is more than this wall's whole barrier, so those aren't given. Our DFT code's energies are on a shifted 2×2×1 k-mesh, at a cutoff of 540 eV (510 in HSE06). Its search for lower electronic states was on for each of those points, which were closed shells, without spin.", "numerical_checks": "For 55 cases in AlN, GaN and ZnO, a cell of 1.5 or 2 times the area, with longer columns, changed 54 bindings by 0.012 eV on average (7% of their mean size, and 0.15 eV at most, though some under 0.04 eV rose by half or more), and one by 0.22 eV, or 46% (GaN's N vacancy with a charge of +3, which took another form in the wider cell). But the barrier through the defect, less the clean wall's, fell in 46 of the 47 that have one, on average by about 100% of its mean size, and in nine enough to change its sign. For three defects in PbTiO₃, at 2.25 times the area, those two changes were 27% and 87%. For six at HfO₂'s Pbca wall, at twice the area, they were 7% and 104%, and for a charged vacancy the second changed sign. At another of HfO₂'s (010) walls three bindings fell by 8 to 38%, most for a charged vacancy that had held the wall partway through a step. So barriers, and such bindings, hold only for the cell that is named. Other walls of fluorites, and the niobates, hadn't been compared so. In 16 cases VASP's bindings on the same structures differed by 4% on average. Three times as many shaken copies changed none of 15 defects in AlN, HfO₂ and PbTiO₃ by over 1 meV, but shakes can miss a lower form altogether. Only fluorites can have had such starts, and the method says if they did. ", "series": ["The head-to-tail 90° wall on (101), in PbTiO₃, on its own relaxed lattice, with a defect at (0, 0, 0) of the non-polar parent's cell, in a supercell of 260 sites, changing the defect"], "lab_check": "No measured barrier or binding energy was found, nor any directly measured wall energy, so those are unchecked. The check on walls' widths was missed. In the main method PbTiO₃'s 90° wall has a width 2ξ of 3.5 Å, against 10 to 15 Å imaged at room temperature (65 to 77% less), and its energy of 70 mJ/m² is 40% above an estimate from those images (both as quoted in arXiv:cond-mat/0109257). Its 180° wall on SrTiO₃'s lattice goes from −90% to +90% in 1.4 cells, against 2 to 3 (arXiv:2209.01912). BaTiO₃'s 90° wall couldn't be compared, since its unstrained tetragonal phase is unstable at 0 K. PbTiO₃'s c/a is 1.086 in the main method and 1.167 in plain r²SCAN, against 1.064 at room temperature (2 and 10% more; doi:10.1107/S2052520616005114). Fe paired with an oxygen vacancy pins walls more than Nb does, as the hardening of PZT suggests (PMC5458888).", "doubts": ["Some of these results are doubtful; see the notes after them."], "frame": "The wall lies in the xy plane, with the domain A above it and B below, and a step moves it upwards, so that B grows. From the non-polar parent, A's cations are shifted against its anions towards +x, and B's towards −x, and at a 90° wall both towards +z as well. A row is a line of atoms along x.", "meanings": "The binding energy is how far the lowest of the wall's places lies below the defect deep in the domain that it prefers. It's about zero or negative for a defect that repels the wall. The highest climb is the largest rise from any place to a later one as the wall passes, where steps beyond those calculated are taken to have the clean barrier.", "binding_energy_eV": {"r²SCAN+rVV10": 0.073, "r²SCAN": 0.077, "PBEsol": 0.068, "LDA": 0.084, "HSE06": 0.093}, "energy_deep_in_B_less_that_deep_in_A_eV": {"r²SCAN+rVV10": -0.001, "r²SCAN": -0.001, "PBEsol": -0.001, "LDA": -0.002, "HSE06": -0.002}, "clean_wall's_barrier_eV": {"r²SCAN+rVV10": 0.043, "r²SCAN": 0.047, "PBEsol": 0.047}, "highest_climb_to_pass_the_defect_upwards_and_downwards_eV": {"r²SCAN+rVV10": [0.277, 0.351], "r²SCAN": [0.285, 0.363], "PBEsol": [0.258, 0.328]}, "as_the_wall_passes": {"states": ["defect deep in A", "wall 4.3 Å below the defect", "wall 2.9 Å below the defect", "wall 1.5 Å below the defect", "wall 0.1 Å below the defect", "wall 1.4 Å above the defect", "wall 2.7 Å above the defect", "wall 4.3 Å above the defect", "defect deep in B"], "energies_eV": {"r²SCAN+rVV10": [0.0, 0.051, 0.133, 0.11, 0.277, 0.052, -0.024, -0.074, -0.001], "r²SCAN": [0.0, 0.052, 0.137, 0.109, 0.285, 0.052, -0.026, -0.078, -0.001], "PBEsol": [0.0, 0.044, 0.126, 0.097, 0.258, 0.046, -0.018, -0.069, -0.001], "LDA": [0.0, 0.039, 0.075, 0.033, -0.085, -0.002], "HSE06": [0.0, 0.046, 0.097, 0.05, -0.095, -0.002]}}, "in_r²SCAN+rVV10": {"clean_wall_energy_mJ_per_m2": 69, "single_domain": {"lattice_Å": {"a": 3.875, "c": 4.21}, "change_of_polarisation_as_the_wall_passes_by_Berry_phases_µC_per_cm2": 142.2}, "deep_in_A": {"Bi in place of Pb": {"distances_to_the_nearest_counter_ions_Å": [2.26, 2.27, 2.27, 2.28, 2.78, 2.78], "Bader_charge": 1.97}, "furthest_move_of_a_host_atom": "O, by 0.10 Å"}, "deep_in_B": {"Bi in place of Pb": {"distances_to_the_nearest_counter_ions_Å": [2.26, 2.27, 2.27, 2.28, 2.77, 2.77], "Bader_charge": 1.97}, "furthest_move_of_a_host_atom": "O, by 0.11 Å"}, "at_the_lowest_of_the_wall's_places": {"Bi in place of Pb": {"distances_to_the_nearest_counter_ions_Å": [2.26, 2.27, 2.27, 2.28, 2.79, 2.79], "Bader_charge": 1.96}, "furthest_move_of_a_host_atom": "O, by 0.10 Å"}}, "from_the_last_filled_level_to_the_first_empty_one_on_the_k-mesh_deep_in_A_deep_in_B_and_at_the_lowest_place_eV": {"r²SCAN+rVV10": [2.32, 2.32, 2.36], "HSE06": [3.22, 3.22, 3.25], "with_the_walls_and_no_defect": {"r²SCAN+rVV10": 2.36, "HSE06": 3.27}}, "structure_in_r²SCAN+rVV10": {"about": "The atoms within 3.9 Å of the defect at the lowest of the wall's places, in Å from it.", "atoms": ["Bi 0.000 0.000 0.000", "O 0.308 0.000 2.240", "O -0.961 1.862 0.869", "O -0.961 -1.862 0.869", "O -2.224 0.000 -0.509", "O 1.820 1.906 0.904", "O 1.820 -1.906 0.904", "O -0.741 1.910 -1.908", "O -0.741 -1.910 -1.908", "Ti -2.595 1.973 -0.293", "Ti -2.595 -1.973 -0.293", "Ti 0.150 1.973 2.620", "Ti 0.150 -1.973 2.620", "O 3.408 0.000 -0.528", "O 0.822 0.000 -3.362", "O 2.130 1.951 -1.948", "O 2.130 -1.951 -1.948", "Ti 3.148 1.921 -0.258", "Ti 3.148 -1.921 -0.258", "Ti 0.546 1.930 -3.110", "Ti 0.546 -1.930 -3.110", "Pb -2.432 0.000 -3.037", "Pb 0.171 -3.885 -0.170", "Pb 0.171 3.885 -0.170"]}, "notes_on_the_results": {"doubts": ["The potential steps by 0.14 V at the wall, and the periodic cell distorts that, which can move this charged defect's energies by about 0.07 eV."]}, "run_times": ["r²SCAN+rVV10 relaxation of the unit cell in our DFT code, with starts or steps proposed by the learned potential PET-MAD, and its Berry phases (5 atoms): 31 s on 8 vCPUs (AMD EPYC).", "r²SCAN+rVV10 relaxations and elastic bands of a clean wall in our DFT code, with starts or steps proposed by the learned potential PET-MAD (65 atoms): 1,743 s on 8 vCPUs (AMD EPYC).", "r²SCAN+rVV10 single points in our DFT code, with a search for lower electronic states (65 atoms): 338 s on 8 vCPUs (AMD EPYC).", "r²SCAN+rVV10 relaxations of the clean wall in the defect's cell, in our DFT code, with starts or steps proposed by the learned potential PET-MAD (260 atoms): 1,475 s on 32 vCPUs (AMD EPYC).", "r²SCAN+rVV10 relaxations of the defect with the wall at one place, in our DFT code, with starts or steps proposed by the learned potential PET-MAD, 10 runs (260 atoms): 438 to 6,585 s each on 16 vCPUs (AMD EPYC, AMD EPYC 9755, Intel Xeon, Intel Xeon 6975P-C).", "r²SCAN+rVV10 relaxations in our DFT code, where the defect's forms at the wall's places differed, from each other's: 11 s on 16 vCPUs (Intel Xeon).", "r²SCAN+rVV10 single points in our DFT code, with a search for lower electronic states, 2 runs (260 atoms): 1,454 to 8,342 s each on 16 vCPUs (AMD EPYC, Intel Xeon).", "r²SCAN single points in our DFT code, with a search for lower electronic states, 2 runs (260 atoms): 1,357 to 10,919 s each on 16 vCPUs (AMD EPYC, Intel Xeon).", "PBEsol single points in our DFT code, with a search for lower electronic states, 2 runs (260 atoms): 357 to 1,439 s each on 16 vCPUs (AMD EPYC, Intel Xeon).", "LDA single points in our DFT code, with a search for lower electronic states, 2 runs (260 atoms): 306 to 629 s each on 16 vCPUs (AMD EPYC).", "HSE06 single points in our DFT code, with a search for lower electronic states (260 atoms): 188 s on one H200.", "HSE06 single points in our DFT code, with a search for lower electronic states (260 atoms): 355 s on one H100."]}